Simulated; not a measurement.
{"formula": "Ni4CdP3", "space_group": "Imm2", "property": "optical response and colour of a metal", "method": {"name": "r²SCAN", "program": "dft", "known_error": "In our tests on 21 metals, its reflectance near 633 nm missed the measured one by 4 percentage points in the median, but by 19 to 28 in copper, TiN and AuAl₂, and in an earlier test by 38 in VN."}, "notes": ["The spectrum is that of independent particles, without local fields or spin–orbit coupling. The free electrons' damping isn't calculated, but taken as 0.1 eV. The transitions between bands are smeared by 0.1 eV, and their lifetimes, which would smooth peaks and dips, are left out.", "A reflectance is a flat surface's at normal incidence, and the colour is that of its mirror reflection in daylight. They and ε are means over polarisations. The film is free-standing and has that mean ε, and the sunlight is AM1.5G. The sphere is far smaller than the wavelength, and a value for a range is a mean over photon energy.", "The lowest plasmon is taken as the first energy at which ε₁ rises through zero with an ε₂ under 2, or under 5 if that zero is sharp. The strongest peak of energy loss can lie far higher. Over 8 eV ε₁ often grazes zero, so the plasmon can be many eV wide, and another zero could have counted. Its energy hasn't been tested against measurement."], "values": {"unscreened_plasma_energy_of_free_electrons_eV": 3.74, "least_unscreened_plasma_energy_over_polarisations_eV": 3.24, "polarisation_of_plasmon_and_onset": "along a", "lowest_plasmon_eV": 19.25, "interband_onset_eV": null, "reflectance_percent": {"450 nm": 49, "550 nm": 54, "633 nm": 55, "650 nm": 56}, "permittivity_at_633_nm": {"ε1": -0.23, "ε2": 20}, "interband_ε2": {"0.5 eV": 36, "0.75 eV": 55, "1 eV": 35, "1.25 eV": 34, "1.5 eV": 28, "2 eV": 20, "3 eV": 12, "5 eV": 9.7}, "plasmonic_quality_−ε1/ε2_at_633_nm": 0.01, "colour_CIELAB": {"L*": 78, "a*": -2, "b*": 5, "C*": 5}, "sunlight_absorbed_by_an_opaque_piece_percent": 42, "daylight_through_a_10_nm_film_percent": 23, "width_of_hyperbolic_range_eV": 0.0, "absorption_of_a_small_sphere_in_water_um2_per_um3": {"400 to 700 nm": 16, "700 to 1350 nm": 4.7}, "mean_interband_ε2_from_800_to_2500_nm": 39}, "structure": {"cell": {"a": 3.336, "b": 10.873, "c": 5.691}, "sites": [["Ni", "4d", 0, 0.1244, 0], ["Ni", "4d", 0, 0.3374, 0.1388], ["Cd", "2a", 0, 0, 0.4157], ["P", "2b", 0, 0.5, 0.363], ["P", "4d", 0, 0.2932, 0.7529]], "relaxed_in": "r²SCAN", "starting_structure": "a calculated one, made by putting other elements into a structure from the Materials Project or the Crystallography Open Database and relaxing it with the learned potential PET-OMat"}, "ground_state": {"method": "r²SCAN", "program": "dft", "energy_above_hull_meV_per_atom": 3, "magnetic_order": "none"}, "notes_on_the_results": {"notes": ["The free electrons' plasma energy is 3.74 eV (4.5 along a, 3.2 along b and 3.3 along c). The plasmon is given for light polarised along a, where the crystal conducts best. That polarisation's ε₁ first rises through zero at 0.59 eV, but with an ε₂ of 46 that is too damped to count as a plasmon. The lowest zero that is sharp, or has little loss, is the plasmon at 19.25 eV.", "Up to 8 eV, the mean ε₂ of the transitions between bands has a local peak of 56 at 0.8 eV. For light polarised along a, the ε₂ of the transitions between bands is already over 1 at 0.3 eV, the lowest energy that is looked at, so no onset is given. A clear window, in which it stays under 1 just above the plasmon, is looked for only where the plasmon lies under 5 eV.", "At 633 nm, by axis, ε is −4.5 + 14i along a, 7.0 + 22i along b and −3.2 + 24i along c. Depending on the polarisation, it reflects 56% along a, 51% along b and 59% along c, a contrast of 8 points.", "The absorption of a small sphere of it in water has no strong, clear peak between 0.5 and 5 eV, but rises to 49 μm² per μm³ by 5 eV. The sphere's plasmon needs ε₁ near −3.5 and a small ε₂.", "From 0.76 eV to 3.15 eV, ε₁ is negative for one polarisation and positive for another, and that is the widest of several such stretches. But to count as hyperbolic it has to be larger in size than ε₂ in both, and no such range is 0.05 eV wide. Within that stretch it comes nearest at 1.72 eV, where ε is −9.1 + 19i along a, 8.4 + 21i along b and −1.9 + 28i along c."]}, "run_times": {"this_property": ["r²SCAN single point with independent-particle optics (8 atoms, 648 k-points, 324-point k-mesh for the optics, 109 bands, k·p interpolation between the k-points): 1.9 min on 4 vCPUs (Intel Xeon)."]}}